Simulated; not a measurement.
{"formula": "TlBe2MoF8", "space_group": "R-3", "property": "effective masses", "method": {"name": "r²SCAN+U without spin–orbit coupling or phonons, as the bare bands' conductivity masses, averaged over each edge's carriers at 300 K", "program": "The DFT code and BoltzTraP2 26.3.1"}, "notes": ["A carrier's mass is the harmonic mean over directions.", "The distance to the next band is the least at one k-point, among the states within 0.1 eV of the edge.", "A density-of-states mass is that of one band with both spins which would hold as many carriers.", "Spin–orbit coupling on its heavy atoms can change the masses markedly.", "The moments are held in their order, which a real crystal may have lost at 300 K. Another order, even of nearly the same energy, can halve or double a heavy mass.", "Values are capped at 50 mₑ. A heavier mass is only rough, and the interpolation's noise can make it far too light.", "These masses can depend strongly on the U, and with the same U two codes differed by a quarter in one of our tests. Real carriers in such a crystal may hop as small polarons, which are left out.", "Coordinates of k are in the reciprocal axes of the conventional cell.", "The remaining notes are on the crystal's structure and ground state.", "The gap in r²SCAN+U may be too narrow, but a U on Mo or W can also open a gap in a crystal that is really a metal.", "r²SCAN+U can choose the wrong magnetic order, or give one to a crystal that really has none."], "caution": "Some of these results are doubtful; see the notes after them.", "structure": {"cell": {"a": 4.872, "c": 24.49}, "sites": [["Tl", "3a", 0, 0, 0], ["Be", "6c", 0, 0, 0.2414], ["Mo", "3b", 0, 0, 0.5], ["F", "6c", 0, 0, 0.302], ["F", "18f", 0.0255, 0.3762, 0.884]], "relaxed_in": "r²SCAN+U (U = 2.7 eV on Mo)", "starting_structure": "a calculated one from the Alexandria database"}, "values": {"electron_mass_mₑ": 0.81, "electron_masses_by_direction_mₑ": {"in the ab plane": 0.94, "along c": 0.63}, "electron_density_of_states_mass_mₑ": 0.5, "effective_density_of_conduction_states_at_300_K_per_cm3": 8.9e+18, "conduction_bottom_at": "zone-boundary point k = (0, 0, 1.5)", "distance_to_the_next_conduction_band_of_its_spin_eV": 0.42, "distance_to_the_conduction_bottom_of_the_other_spin_eV": 0.11, "hole_mass_mₑ": 29, "hole_masses_by_direction_mₑ": {"in the ab plane": 22, "along c": "over 50"}, "hole_density_of_states_mass_mₑ": 9.0, "effective_density_of_valence_states_at_300_K_per_cm3": 6.8e+20, "valence_top_at": "Γ", "distance_to_the_next_valence_band_of_its_spin_eV": 0.13, "distance_to_the_valence_top_of_the_other_spin_eV": 0.64}, "ground_state": {"method": "r²SCAN+U", "program": "dft", "energy_above_hull_meV_per_atom": 7, "magnetic_order": "ferromagnetic", "kind_of_order_is_decided_in_this_method": false}, "notes_on_the_results": {"notes": ["Holes, whose edge lies at Γ: 22.1 mₑ in the ab plane and 72 along c, with a harmonic mean of 28.7. Their density-of-states mass, that of one band with both spins which would hold as many carriers as all their valleys do, is 9.02 mₑ. At the edge's own wavevector, the next band of its spin lies 0.23 eV lower. Among the states within 0.1 eV of the edge, that vertical distance falls to about 0.13 eV. The other spin's edge lies about 0.64 eV lower.", "HSE06 puts the conduction bottom at zone-boundary point k = (0.5, 0, 0.5), so the electrons' masses may differ from these.", "The remaining notes are on the crystal's structure and ground state.", "The magnetic order is undecided, since the lowest states are too close to rank with confidence.", "The gap depends on the order: in r²SCAN+U and on the same k-points, another state, with opposed spins and no net moment, has a gap that is 0.10 eV wider."], "on_the_method": {"known_error": "We have no test on magnets or on bands as narrow as its holes', whose masses depend strongly on the functional and the U, and whose real carriers often hop as small polarons."}}, "run_times": {"this_property": ["r²SCAN+U single point with band energies, 5 runs (12 atoms, 256 k-points, spin-polarised): from 11 s (bands at 94 k-points) to 40 s (bands at 320 k-points) on 16 vCPUs (Intel Xeon), summing to 1.9 min.", "BoltzTraP2, band interpolation and Boltzmann transport (12 atoms, 9 bands, 353 irreducible k-points): 7 s on 4 vCPUs (Intel Xeon).", "Together these used 30 vCPU-minutes."]}}